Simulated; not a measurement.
{"formula": "MnInHfS3", "space_group": "Cmcm", "property": "orbital make-up of the electronic states", "method": {"name": "r²SCAN, with Löwdin's projections of the states", "program": "our DFT code", "known_error": "In our tests on 61 crystals, our DFT code and VASP agreed within 0.05 eV on a centre and 1 point on a share nine times in ten, but another choice of orbitals often changes a share by 10 to 60% of itself, and typically moves a centre by 0.1 eV, or by 0.3 for an early metal's d and 0.7 for a metal's p."}, "notes": ["Our DFT code projects the states on free atoms' orbitals, made orthogonal by Löwdin's method, and our own script averages over energy, so counts and shares are approximate.", "A shell's centre is the mean energy of the middle 80% of its filled states, over all its element's atoms, and its marks are the means around their 10% and 90% points. Its count includes its share of the bonds, so a formally empty shell has one too.", "Energies are from the Fermi level, and states are counted down to −12 eV, or −17 for In 5s, In 5p, Hf 5d and S 3p. A shell may have gaps between its marks, so its centre is a mean and needn't be a level. Weight in a distant band can pull a mark far out, and the centre too.", "Densities of states are of both spins, and are converged to about 5%, except beside narrow peaks and in dips. Those at the Fermi level are averaged over about 0.1 eV, so beside a steep edge they take in its tail.", "The rest of the states lies in shells that aren't named, such as most elements' outer s, or in no orbital, as between the atoms. Most metals' empty p shells aren't projected on, so their neighbours' counts and shares take in part of that weight.", "These states are calculated without spin–orbit coupling, which would split Hf 5d and In 5p.", "The remaining notes are on the crystal's structure and ground state.", "Without a U, r²SCAN can turn an insulating sulfide or selenide with moments into a metal, as r²SCAN did GaV₄S₈ in our tests, though most such metals had no gap in HSE06 either.", "r²SCAN can give a metal moments that are too large, or that the real one lacks, and can choose the wrong order."], "caution": "The crystal's structure or ground state is in some doubt; see the notes after the results.", "values": {"filled_shells": {"Mn 3d": {"electrons_per_atom": 5.5, "centre_eV": -3.56, "lower_mark_eV": -5.3, "upper_mark_eV": -1.5}, "In 5s": {"electrons_per_atom": 1.7, "centre_eV": -4.56, "lower_mark_eV": -7.2, "upper_mark_eV": -1.7}, "In 5p": {"electrons_per_atom": 1.3, "centre_eV": null, "lower_mark_eV": null, "upper_mark_eV": -0.6}, "Hf 5d": {"electrons_per_atom": 2.8, "centre_eV": null, "lower_mark_eV": null, "upper_mark_eV": -1.0}, "S 3p": {"electrons_per_atom": 4.7, "centre_eV": -4.51, "lower_mark_eV": -6.5, "upper_mark_eV": -2.4}}, "states_at_the_fermi_level_per_eV_per_atom": 0.29, "mean_states_per_eV_per_atom_in_ranges_from_the_fermi_level": {"−1.5 to 0 eV": 0.2, "−0.3 to 0 eV": 0.25, "0 to 0.3 eV": 0.34, "0 to 1.5 eV": 0.55}, "shares_at_the_fermi_level_percent": {"Hf 5d": 36, "Mn 3d": 31, "In 5p": 15, "S 3p": 9, "In 5s": 2, "the rest": 7}, "states_at_the_fermi_level_per_eV_per_atom_of_its_element": {"Mn 3d": 0.54, "In 5s": 0.029, "In 5p": 0.26, "Hf 5d": 0.64, "S 3p": 0.055}}, "structure": {"cell": {"a": 3.637, "b": 13.741, "c": 10.045}, "sites": [["Mn", "4c", 0, 0.4069, 0.25], ["In", "4c", 0, 0.7282, 0.25], ["Hf", "4a", 0, 0, 0], ["S", "4c", 0, 0.0295, 0.25], ["S", "8f", 0, 0.37, 0.0189]], "relaxed_in": "r²SCAN", "starting_structure": "a calculated one from the Open Quantum Materials Database"}, "ground_state": {"method": "r²SCAN", "program": "our DFT code", "energy_above_hull_meV_per_atom": 121, "magnetic_order": "antiferromagnetic"}, "notes_on_the_results": {"notes": ["Part of In 5p lies far down, among the s bands, which pull its lower mark down to −13.5 eV, and can pull its centre too, which comes out at −4.90 eV, so neither is given as a value.", "Part of Hf 5d lies far down, among the s bands, which pull its lower mark down to −12.5 eV, and can pull its centre too, which comes out at −5.07 eV, so neither is given as a value.", "Within 1.5 eV of the Fermi level the density of states, per eV and atom and averaged over about 0.1 eV, is highest (0.82) at the upper end of that range. Within 1.5 eV of the Fermi level it is lowest (0.059) at −1.00 eV.", "The remaining notes are on the crystal's structure and ground state.", "The crystal's relaxation moved far from the starting structure."]}, "run_times": {"this_property": ["Our DFT code, r²SCAN single point with density of states (24 atoms, 120 k-points, 630-point k-mesh for the density of states, spin-polarised): 3.1 min on 16 vCPUs (AMD EPYC)."]}}